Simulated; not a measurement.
{"formula": "Na4Mg(SCN)6", "space_group": "P-31c", "property": "infrared spectrum", "method": {"name": "r²SCAN, from the harmonic vibrations at Γ and the Born charges", "program": "dft", "known_error": "In our tests of r²SCAN on 200 measured infrared and Raman lines of 41 crystals, half of the frequencies were within 1.6% and nine in ten within 7%, soft ones worst, but no intensity was compared with a measurement."}, "notes": ["By symmetry, the optical modes are 10A1g + 22Eg, seen in Raman spectra alone; 12A2u + 23Eu, seen in infrared spectra alone; and 11A1u + 12A2g, seen in neither.", "Only a few kinds of bond are examined in naming a mode's motion, so it may also stretch others.", "The lines are at their harmonic, transverse frequencies. Stability away from Γ wasn't calculated. Intensities are areas, averaged over directions and for a mole of the formula as it's written. A relative one has the largest as 100, and is null where symmetry forbids the line. Brackets give the direction of the field that is absorbed. Only the main shares of the kinetic energy are given.", "The remaining notes are on the crystal's structure and ground state.", "The gap in r²SCAN is typically 20 to 30% too narrow, by our tests."], "values": {"infrared_active_lines": 35, "strongest_line_cm-1": 2149, "its_intensity_km_per_mol": 5182, "total_intensity_km_per_mol": 8002, "highest_polar_longitudinal_frequency_cm-1": 2173, "lines": [{"frequency_cm-1": 45, "symmetry": "Eu (⊥ c)", "relative_intensity": 0, "raman_active": false, "kinetic_energy": "S 41%, Na 29%, N 17%", "motion": "shifts SCN groups"}, {"frequency_cm-1": 47, "symmetry": "A2g", "relative_intensity": null, "raman_active": false, "kinetic_energy": "S 48%, N 25%, Na 16%", "motion": "turns SCN groups"}, {"frequency_cm-1": 51, "symmetry": "Eg", "relative_intensity": null, "raman_active": true, "kinetic_energy": "S 35%, N 29%, C 18%", "motion": "shifts SCN groups"}, {"frequency_cm-1": 67, "symmetry": "Eu (⊥ c)", "relative_intensity": 0, "raman_active": false, "kinetic_energy": "Na 49%, S 35%"}, {"frequency_cm-1": 68, "symmetry": "A2u (∥ c)", "relative_intensity": 0, "raman_active": false, "kinetic_energy": "Na 42%, S 26%, N 20%"}, {"frequency_cm-1": 69, "symmetry": "Eg", "relative_intensity": null, "raman_active": true, "kinetic_energy": "S 68%, Na 18%"}, {"frequency_cm-1": 69, "symmetry": "Eg", "relative_intensity": null, "raman_active": true, "kinetic_energy": "S 53%, Na 37%"}, {"frequency_cm-1": 76, "symmetry": "Eg", "relative_intensity": null, "raman_active": true, "kinetic_energy": "S 55%, N 17%", "motion": "shifts SCN groups"}, {"frequency_cm-1": 77, "symmetry": "Eu (⊥ c)", "relative_intensity": 0, "raman_active": false, "kinetic_energy": "S 81%", "motion": "shifts SCN groups"}, {"frequency_cm-1": 81, "symmetry": "A1u", "relative_intensity": null, "raman_active": false, "kinetic_energy": "S 48%, Na 46%"}, {"frequency_cm-1": 83, "symmetry": "Eg", "relative_intensity": null, "raman_active": true, "kinetic_energy": "S 79%", "motion": "shifts SCN groups"}, {"frequency_cm-1": 90, "symmetry": "Eu (⊥ c)", "relative_intensity": 0, "raman_active": false, "kinetic_energy": "S 62%, Na 18%", "motion": "shifts SCN groups"}, {"frequency_cm-1": 90, "symmetry": "A2g", "relative_intensity": null, "raman_active": false, "kinetic_energy": "N 53%, C 22%, S 19%", "motion": "shifts SCN groups"}, {"frequency_cm-1": 91, "symmetry": "Eg", "relative_intensity": null, "raman_active": true, "kinetic_energy": "S 37%, Na 37%, N 18%"}, {"frequency_cm-1": 97, "symmetry": "A1u", "relative_intensity": null, "raman_active": false, "kinetic_energy": "S 61%, Na 24%", "motion": "shifts SCN groups"}, {"frequency_cm-1": 100, "symmetry": "Eu (⊥ c)", "relative_intensity": 0, "raman_active": false, "kinetic_energy": "S 52%, N 25%, Na 18%", "motion": "turns SCN groups"}, {"frequency_cm-1": 100, "symmetry": "A2g", "relative_intensity": null, "raman_active": false, "kinetic_energy": "S 34%, N 31%, C 17%", "motion": "shifts SCN groups"}, {"frequency_cm-1": 100, "symmetry": "A2u (∥ c)", "relative_intensity": 0, "raman_active": false, "kinetic_energy": "N 68%, C 17%"}, {"frequency_cm-1": 100, "symmetry": "A1g", "relative_intensity": null, "raman_active": true, "kinetic_energy": "S 86%", "motion": "shifts SCN groups"}, {"frequency_cm-1": 104, "symmetry": "A2u (∥ c)", "relative_intensity": 0, "raman_active": false, "kinetic_energy": "S 54%, Na 24%"}, {"frequency_cm-1": 112, "symmetry": "Eu (⊥ c)", "relative_intensity": 0, "raman_active": false, "kinetic_energy": "Na 65%, S 30%"}, {"frequency_cm-1": 114, "symmetry": "Eg", "relative_intensity": null, "raman_active": true, "kinetic_energy": "S 55%, Na 37%"}, {"frequency_cm-1": 125, "symmetry": "A2g", "relative_intensity": null, "raman_active": false, "kinetic_energy": "S 61%, N 18%, Na 17%", "motion": "turns SCN groups"}, {"frequency_cm-1": 127, "symmetry": "A2u (∥ c)", "relative_intensity": 0, "raman_active": false, "kinetic_energy": "Na 65%, S 30%"}, {"frequency_cm-1": 127, "symmetry": "A1g", "relative_intensity": null, "raman_active": true, "kinetic_energy": "S 66%, N 18%, C 16%", "motion": "shifts SCN groups"}, {"frequency_cm-1": 128, "symmetry": "Eu (⊥ c)", "relative_intensity": 3, "raman_active": false, "kinetic_energy": "Na 60%, S 23%"}, {"frequency_cm-1": 130, "symmetry": "A1u", "relative_intensity": null, "raman_active": false, "kinetic_energy": "Na 30%, N 28%, S 26%", "motion": "shifts SCN groups"}, {"frequency_cm-1": 131, "symmetry": "Eu (⊥ c)", "relative_intensity": 3, "raman_active": false, "kinetic_energy": "Na 67%, S 23%"}, {"frequency_cm-1": 133, "symmetry": "Eg", "relative_intensity": null, "raman_active": true, "kinetic_energy": "Na 51%, S 22%, N 18%"}, {"frequency_cm-1": 133, "symmetry": "A2u (∥ c)", "relative_intensity": 2, "raman_active": false, "kinetic_energy": "Na 53%, S 42%"}, {"frequency_cm-1": 136, "symmetry": "Eu (⊥ c)", "relative_intensity": 2, "raman_active": false, "kinetic_energy": "Na 65%, S 26%"}, {"frequency_cm-1": 142, "symmetry": "A1g", "relative_intensity": null, "raman_active": true, "kinetic_energy": "N 56%, S 28%", "motion": "turns SCN groups"}, {"frequency_cm-1": 143, "symmetry": "A2g", "relative_intensity": null, "raman_active": false, "kinetic_energy": "Na 63%, S 33%"}, {"frequency_cm-1": 146, "symmetry": "A1u", "relative_intensity": null, "raman_active": false, "kinetic_energy": "N 49%, S 40%", "motion": "turns SCN groups"}, {"frequency_cm-1": 154, "symmetry": "Eu (⊥ c)", "relative_intensity": 0, "raman_active": false, "kinetic_energy": "Na 64%, N 24%"}, {"frequency_cm-1": 157, "symmetry": "Eg", "relative_intensity": null, "raman_active": true, "kinetic_energy": "S 47%, N 24%, C 17%", "motion": "shifts SCN groups"}, {"frequency_cm-1": 163, "symmetry": "Eu (⊥ c)", "relative_intensity": 0, "raman_active": false, "kinetic_energy": "S 43%, N 31%, C 19%", "motion": "shifts SCN groups"}, {"frequency_cm-1": 164, "symmetry": "Eg", "relative_intensity": null, "raman_active": true, "kinetic_energy": "Na 54%, N 30%"}, {"frequency_cm-1": 169, "symmetry": "A2g", "relative_intensity": null, "raman_active": false, "kinetic_energy": "S 44%, Na 21%, N 19%", "motion": "shifts SCN groups"}, {"frequency_cm-1": 169, "symmetry": "A1g", "relative_intensity": null, "raman_active": true, "kinetic_energy": "Na 45%, S 23%, N 22%"}, {"frequency_cm-1": 178, "symmetry": "Eg", "relative_intensity": null, "raman_active": true, "kinetic_energy": "N 56%, C 17%, Na 15%"}, {"frequency_cm-1": 178, "symmetry": "A2u (∥ c)", "relative_intensity": 0, "raman_active": false, "kinetic_energy": "S 46%, N 21%, Na 19%", "motion": "shifts SCN groups"}, {"frequency_cm-1": 179, "symmetry": "Eu (⊥ c)", "relative_intensity": 2, "raman_active": false, "kinetic_energy": "N 54%, Na 19%, C 16%"}, {"frequency_cm-1": 187, "symmetry": "A1u", "relative_intensity": null, "raman_active": false, "kinetic_energy": "S 43%, N 26%, Na 19%", "motion": "shifts SCN groups"}, {"frequency_cm-1": 195, "symmetry": "A1u", "relative_intensity": null, "raman_active": false, "kinetic_energy": "Na 40%, S 31%, N 19%"}, {"frequency_cm-1": 196, "symmetry": "A1g", "relative_intensity": null, "raman_active": true, "kinetic_energy": "S 46%, Na 27%", "motion": "shifts SCN groups"}, {"frequency_cm-1": 201, "symmetry": "Eu (⊥ c)", "relative_intensity": 2, "raman_active": false, "kinetic_energy": "N 65%, C 22%", "motion": "turns SCN groups"}, {"frequency_cm-1": 202, "symmetry": "Eg", "relative_intensity": null, "raman_active": true, "kinetic_energy": "N 62%, C 19%", "motion": "turns SCN groups"}, {"frequency_cm-1": 210, "symmetry": "A2g", "relative_intensity": null, "raman_active": false, "kinetic_energy": "Na 63%, N 21%"}, {"frequency_cm-1": 211, "symmetry": "A2u (∥ c)", "relative_intensity": 4, "raman_active": false, "kinetic_energy": "Na 63%, N 23%"}, {"frequency_cm-1": 214, "symmetry": "Eg", "relative_intensity": null, "raman_active": true, "kinetic_energy": "N 70%, C 21%", "motion": "turns SCN groups"}, {"frequency_cm-1": 215, "symmetry": "Eu (⊥ c)", "relative_intensity": 1, "raman_active": false, "kinetic_energy": "N 69%, C 20%", "motion": "turns SCN groups"}, {"frequency_cm-1": 239, "symmetry": "A1g", "relative_intensity": null, "raman_active": true, "kinetic_energy": "N 59%, C 23%, Na 16%"}, {"frequency_cm-1": 253, "symmetry": "A1u", "relative_intensity": null, "raman_active": false, "kinetic_energy": "N 46%, Na 34%, C 20%"}, {"frequency_cm-1": 316, "symmetry": "Eg", "relative_intensity": null, "raman_active": true, "kinetic_energy": "Mg 82%", "motion": "stretches Mg–N"}, {"frequency_cm-1": 318, "symmetry": "Eu (⊥ c)", "relative_intensity": 19, "raman_active": false, "kinetic_energy": "Mg 81%", "motion": "stretches Mg–N"}, {"frequency_cm-1": 356, "symmetry": "A2u (∥ c)", "relative_intensity": 5, "raman_active": false, "kinetic_energy": "Mg 81%", "motion": "stretches Mg–N"}, {"frequency_cm-1": 374, "symmetry": "A2g", "relative_intensity": null, "raman_active": false, "kinetic_energy": "Mg 79%", "motion": "stretches Mg–N"}, {"frequency_cm-1": 482, "symmetry": "A2g", "relative_intensity": null, "raman_active": false, "kinetic_energy": "C 75%, N 19%", "motion": "bends SCN groups"}, {"frequency_cm-1": 482, "symmetry": "A2u (∥ c)", "relative_intensity": 0, "raman_active": false, "kinetic_energy": "C 75%, N 20%", "motion": "bends SCN groups"}, {"frequency_cm-1": 483, "symmetry": "A1g", "relative_intensity": null, "raman_active": true, "kinetic_energy": "C 74%, N 21%", "motion": "bends SCN groups"}, {"frequency_cm-1": 484, "symmetry": "A1u", "relative_intensity": null, "raman_active": false, "kinetic_energy": "C 74%, N 21%", "motion": "bends SCN groups"}, {"frequency_cm-1": 484, "symmetry": "Eu (⊥ c)", "relative_intensity": 0, "raman_active": false, "kinetic_energy": "C 72%, N 23%", "motion": "bends SCN groups"}, {"frequency_cm-1": 486, "symmetry": "Eg", "relative_intensity": null, "raman_active": true, "kinetic_energy": "C 71%, N 23%", "motion": "bends SCN groups"}, {"frequency_cm-1": 489, "symmetry": "Eu (⊥ c)", "relative_intensity": 0, "raman_active": false, "kinetic_energy": "C 70%, N 25%", "motion": "bends SCN groups"}, {"frequency_cm-1": 490, "symmetry": "Eg", "relative_intensity": null, "raman_active": true, "kinetic_energy": "C 70%, N 25%", "motion": "bends SCN groups"}, {"frequency_cm-1": 491, "symmetry": "Eu (⊥ c)", "relative_intensity": 0, "raman_active": false, "kinetic_energy": "C 73%, N 22%", "motion": "bends SCN groups"}, {"frequency_cm-1": 492, "symmetry": "Eg", "relative_intensity": null, "raman_active": true, "kinetic_energy": "C 72%, N 23%", "motion": "bends SCN groups"}, {"frequency_cm-1": 492, "symmetry": "A1g", "relative_intensity": null, "raman_active": true, "kinetic_energy": "C 69%, N 27%", "motion": "bends SCN groups"}, {"frequency_cm-1": 496, "symmetry": "Eg", "relative_intensity": null, "raman_active": true, "kinetic_energy": "C 70%, N 25%", "motion": "bends SCN groups"}, {"frequency_cm-1": 496, "symmetry": "A1u", "relative_intensity": null, "raman_active": false, "kinetic_energy": "C 68%, N 27%", "motion": "bends SCN groups"}, {"frequency_cm-1": 496, "symmetry": "Eu (⊥ c)", "relative_intensity": 0, "raman_active": false, "kinetic_energy": "C 70%, N 25%", "motion": "bends SCN groups"}, {"frequency_cm-1": 496, "symmetry": "A2u (∥ c)", "relative_intensity": 1, "raman_active": false, "kinetic_energy": "C 68%, N 25%", "motion": "bends SCN groups"}, {"frequency_cm-1": 496, "symmetry": "A2g", "relative_intensity": null, "raman_active": false, "kinetic_energy": "C 64%, N 27%", "motion": "bends SCN groups"}, {"frequency_cm-1": 818, "symmetry": "Eu (⊥ c)", "relative_intensity": 0, "raman_active": false, "kinetic_energy": "S 40%, N 39%, C 21%", "motion": "stretches C–S"}, {"frequency_cm-1": 818, "symmetry": "Eg", "relative_intensity": null, "raman_active": true, "kinetic_energy": "S 40%, N 39%, C 21%", "motion": "stretches C–S"}, {"frequency_cm-1": 823, "symmetry": "Eu (⊥ c)", "relative_intensity": 0, "raman_active": false, "kinetic_energy": "S 39%, N 39%, C 21%", "motion": "stretches C–S"}, {"frequency_cm-1": 823, "symmetry": "Eg", "relative_intensity": null, "raman_active": true, "kinetic_energy": "N 39%, S 39%, C 21%", "motion": "stretches C–S"}, {"frequency_cm-1": 828, "symmetry": "A1g", "relative_intensity": null, "raman_active": true, "kinetic_energy": "N 40%, S 38%, C 22%", "motion": "stretches C–S"}, {"frequency_cm-1": 829, "symmetry": "A2g", "relative_intensity": null, "raman_active": false, "kinetic_energy": "N 39%, S 38%, C 22%", "motion": "stretches C–S"}, {"frequency_cm-1": 830, "symmetry": "A1u", "relative_intensity": null, "raman_active": false, "kinetic_energy": "N 40%, S 38%, C 21%", "motion": "stretches C–S"}, {"frequency_cm-1": 830, "symmetry": "A2u (∥ c)", "relative_intensity": 0, "raman_active": false, "kinetic_energy": "N 40%, S 38%, C 21%", "motion": "stretches C–S"}, {"frequency_cm-1": 2140, "symmetry": "Eg", "relative_intensity": null, "raman_active": true, "kinetic_energy": "C 60%, N 40%", "motion": "stretches C–N"}, {"frequency_cm-1": 2141, "symmetry": "Eu (⊥ c)", "relative_intensity": 0, "raman_active": false, "kinetic_energy": "C 60%, N 40%", "motion": "stretches C–N"}, {"frequency_cm-1": 2145, "symmetry": "A2g", "relative_intensity": null, "raman_active": false, "kinetic_energy": "C 60%, N 40%", "motion": "stretches C–N"}, {"frequency_cm-1": 2149, "symmetry": "Eu (⊥ c)", "relative_intensity": 100, "raman_active": false, "kinetic_energy": "C 60%, N 40%", "motion": "stretches C–N"}, {"frequency_cm-1": 2150, "symmetry": "Eg", "relative_intensity": null, "raman_active": true, "kinetic_energy": "C 60%, N 40%", "motion": "stretches C–N"}, {"frequency_cm-1": 2151, "symmetry": "A2u (∥ c)", "relative_intensity": 6, "raman_active": false, "kinetic_energy": "C 60%, N 40%", "motion": "stretches C–N"}, {"frequency_cm-1": 2160, "symmetry": "A1g", "relative_intensity": null, "raman_active": true, "kinetic_energy": "C 60%, N 40%", "motion": "stretches C–N"}, {"frequency_cm-1": 2170, "symmetry": "A1u", "relative_intensity": null, "raman_active": false, "kinetic_energy": "C 60%, N 40%", "motion": "stretches C–N"}]}, "structure": {"cell": {"a": 8.609, "c": 13.839}, "sites": [["Na", "2b", 0, 0, 0], ["Na", "2c", "1/3", "2/3", 0.25], ["Na", "4f", "1/3", "2/3", 0.5252], ["Mg", "2d", "2/3", "1/3", 0.25], ["C", "12i", 0.0036, 0.3438, 0.1356], ["N", "12i", 0.1309, 0.4695, 0.6565], ["S", "12i", 0.1608, 0.3529, 0.3918]], "relaxed_in": "r²SCAN", "starting_structure": "a measured one from the Crystallography Open Database"}, "ground_state": {"method": "r²SCAN", "program": "dft", "energy_above_hull_meV_per_atom": 93, "magnetic_order": "none"}, "notes_on_the_results": {"notes": ["The Born charges, as means over directions and each element's atoms, are 1.14 for Na, 2.94 for Mg, 0.77 for C, −1.29 for N and −0.73 for S. A line's dipole needn't follow from the mean Born charges, since their principal values run from −0.12 to 2.47 for C, from −2.44 to −0.68 for N and from −1.30 to −0.31 for S."]}, "run_times": {"this_property": ["r²SCAN DFPT Γ-point phonons, permittivity and Born charges with their ground state (46 atoms, 12 k-points, further k-points of its own for the field's response): 61 s on 16 vCPUs (AMD EPYC)."]}}